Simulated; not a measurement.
{"formula": "Mg2Ir2B", "space_group": "Cmmm", "property": "plasma frequency and Fermi velocity", "method": {"name": "r²SCAN", "program": "The DFT code and BoltzTraP2 26.3.1", "known_error": "In our tests on 28 metals, its plasma frequencies missed the measured ones by 13% in the median and were mostly too high, most of all in the magnets Fe and FeSn, at 1.7 and 2.6 times the measured."}, "notes": ["BoltzTraP2 interpolated the bands from 462 irreducible k-points. The sums over the Fermi surface are at 300 K, without spin–orbit coupling. The plasma frequency is Drude's, unscreened. All electrons are taken to have one mean free path λ, which isn't calculated. Correlations that make electrons heavier are left out."], "caution": "The crystal's structure or ground state is in some doubt; see the notes after the results.", "structure": {"cell": {"a": 5.777, "b": 8.335, "c": 2.971}, "sites": [["Mg", "4i", 0, 0.2871, 0], ["Ir", "4h", 0.2444, 0, 0.5], ["B", "2a", 0, 0, 0]], "relaxed_in": "r²SCAN", "starting_structure": "a calculated one from the Open Quantum Materials Database"}, "values": {"plasma_frequency_eV": 4.76, "rms_fermi_velocity_1e5_m_per_s": 8.96, "resistivity_times_mean_free_path_1e-16_ohm_m2": 19.7, "lowest_plasma_frequency_eV": 3.64, "highest_plasma_frequency_eV": 5.55, "resistivity_times_mean_free_path_along_best_axis_1e-16_ohm_m2": 15.1, "resistivity_times_mean_free_path_along_worst_axis_1e-16_ohm_m2": 31.1}, "ground_state": {"method": "r²SCAN", "program": "dft", "energy_above_hull_meV_per_atom": 44, "magnetic_order": "none"}, "notes_on_the_results": {"notes": ["The plasma frequency is 5.55 eV along b, 4.89 along c and 3.64 along a, with a root mean square of 4.76. On their own k-mesh, these sums have 0.15 states per eV and atom at the Fermi level.", "The resistivity times λ is 15.1 × 10⁻¹⁶ Ω m² along b, 18.7 along c and 31.1 along a, with a harmonic mean of 19.7.", "The remaining notes are on the crystal's structure and ground state.", "The crystal's relaxation began in space group Pbam with 10 atoms in the primitive cell, and ended within 0.03 Å of the higher symmetry of space group Cmmm.", "The crystal lies 44 meV per atom above another structure of this formula, one built by analogy with a form of Mg₂Ir₂Ge, in space group Immm."]}, "run_times": {"this_property": ["r²SCAN single point with band energies, 3 runs (5 atoms, 600 k-points): from 11 s (bands at 176 k-points) to 16 s (bands at 320 k-points) on 4 vCPUs (AMD EPYC), summing to 40 s.", "BoltzTraP2, band interpolation and Boltzmann transport, 2 runs (5 atoms, 4 bands): 7 s (176 irreducible k-points) and 7 s (462 irreducible k-points) on 4 vCPUs (AMD EPYC).", "Together these used 3.6 vCPU-minutes."]}}